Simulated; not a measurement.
{"formula": "SiP2O7", "space_group": "Pa-3", "property": "the optical frequencies, with the atoms that move in each", "method": {"name": "lattice dynamics at Γ, starting from the crystal as relaxed in MS2", "program": "VASP 6.6.1", "run_in": "MS2", "as_run": ["VASP calculated the vibrations at Γ from displacements in MS2, for the relaxed crystal."], "in_general": "The harmonic frequencies at the zone centre of the primitive cell are calculated in the ground state's own method and magnetic order, for a metal or an insulator. They leave out the longitudinal shift, anharmonicity and the rest of the zone, so they can't show that a crystal is stable. Against 15 or more crystals' measurements, r²SCAN's and HSE06's highest frequency was typically 2 or 3% off, more if soft. Our DFT code gives the force constants, or VASP the forces on displaced atoms, from which our own scripts take them. The scripts impose the crystal's symmetry and the acoustic sum rule, and find the modes.", "caveats": ["This is the small average cell, with straight P–O–P links. The real cubic crystal has a cell 27 times as large, in which most are bent."]}, "notes": ["VASP calculated the vibrations at Γ from displacements in MS2, for the relaxed crystal."], "values": {"lowest_optical_vibration_at_Γ_in_cm⁻¹": 87, "highest_vibration_at_Γ_without_the_longitudinal_shift_in_cm⁻¹": 1354}, "structure": {"cell": {"a": 7.647}, "sites": [["Si", "4a", 0, 0, 0], ["P", "8c", 0.3804, 0.3804, 0.3804], ["O", "4b", 0.5, 0.5, 0.5], ["O", "24d", 0.061, 0.6938, 0.3953]], "relaxed_in": "MS2", "starting_structure": "a calculated one from the Materials Project"}, "notes_on_the_results": {"notes": ["Optical vibrations at Γ in cm⁻¹, each with the element that has the largest share of its kinetic energy: 87 (×2, 85% O), 98 (×3, 99% O), 107 (×3, 86% O), 109 (76% O), 130 (×3, 93% O), 182 (69% O), 204 (×3, 71% O), 227 (×3, 94% O), 235 (×2, 86% O), 246 (×2, 64% O), 247 (92% O), 263 (×3, 80% O), 267 (×3, 89% O), 322 (×3, 58% O), 365 (×3, 84% O), 369 (×3, 53% O), 376 (×3, 90% O), 380 (97% O), 394 (×2, 62% O), 396 (×2, 93% O), 399 (×3, 87% O), 426 (×3, 87% O), 427 (×2, 91% O), 430 (49% O), 431 (×3, 54% O), 434 (×3, 81% O), 437 (×3, 68% O), 544 (×2, 58% O), 561 (×3, 67% O), 575 (×3, 50% O), 607 (54% Si), 627 (×3, 52% Si), 650 (×3, 44% Si), 662 (×2, 43% Si), 680 (×3, 40% Si), 698 (80% P), 717 (×3, 73% P), 1047 (82% O), 1048 (×3, 80% O), 1137 (×2, 64% O), 1141 (×3, 63% O), 1188 (×3, 87% O), 1194 (×3, 82% O), 1196 (×3, 78% O), 1200 (×2, 65% O), 1201 (96% O), 1214 (×3, 67% O), 1252 (91% O), 1354 (×3, 69% O). In a polar crystal these are the transverse frequencies.", "Each element's frequency in cm⁻¹, if one of its atoms moved in every primitive cell, all in step, with the other atoms held, as a root mean square over sites and directions: Si 532, P 765 and O 677. The root mean square of all the frequencies at Γ, with the three acoustic ones as zero, is 682 cm⁻¹."]}, "run_times": {"this_calculation": ["VASP, MS2 forces in one displaced cell for Γ phonons, 10 runs (40 atoms, 3×3×3 k-mesh): 4.7 to 7.2 min each on 16 vCPUs, summing to 57 min."]}}